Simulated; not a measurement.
{"formula": "ErCu4Al8", "space_group": "I4/mmm", "property": "plasma frequency and Fermi velocity", "method": {"name": "r²SCAN", "program": "Our DFT code and BoltzTraP2 26.3.1", "known_error": "In our tests on 28 metals, its plasma frequencies missed the measured ones by 13% in the median and were mostly too high, most of all in the magnets Fe and FeSn, at 1.7 and 2.6 times the measured."}, "notes": ["BoltzTraP2 interpolated the bands from 5019 irreducible k-points. The sums over the Fermi surface are at 300 K, without spin–orbit coupling. The plasma frequency is Drude's, unscreened. All electrons are taken to have one mean free path λ, which isn't calculated. Correlations that make electrons heavier are left out.", "The remaining notes are on the crystal's structure and ground state.", "Er is calculated as trivalent, with its 4f electrons held in the core, so their moment and levels are left out. Its PAW file is pslibrary's, regenerated with an added f projector that was set by agreement with VASP."], "values": {"plasma_frequency_eV": 4.5, "rms_fermi_velocity_1e5_m_per_s": 6.82, "resistivity_times_mean_free_path_1e-16_ohm_m2": 17.4, "lowest_plasma_frequency_eV": 4.44, "highest_plasma_frequency_eV": 4.61, "resistivity_times_mean_free_path_along_best_axis_1e-16_ohm_m2": 16.3, "resistivity_times_mean_free_path_along_worst_axis_1e-16_ohm_m2": 18.0}, "structure": {"cell": {"a": 8.725, "c": 5.078}, "sites": [["Er", "2a", 0, 0, 0], ["Cu", "8f", 0.25, 0.25, 0.25], ["Al", "8i", 0.348, 0, 0], ["Al", "8j", 0.2815, 0.5, 0]], "relaxed_in": "r²SCAN", "starting_structure": "a calculated one from the Materials Project"}, "ground_state": {"method": "r²SCAN", "program": "our DFT code", "energy_above_hull_meV_per_atom": 0, "magnetic_order_without_4f_moments": "none"}, "notes_on_the_results": {"notes": ["The plasma frequency is 4.44 eV in the ab plane and 4.61 along c, with a root mean square of 4.50. On their own k-mesh, these sums have 0.25 states per eV and atom at the Fermi level.", "The resistivity times λ is 18.0 × 10⁻¹⁶ Ω m² in the ab plane and 16.3 along c, with a harmonic mean of 17.4."]}, "run_times": {"this_property": ["Our DFT code, r²SCAN single point with band energies (13 atoms, 256 k-points, bands at 51 k-points): 15 s on 4 vCPUs (AMD EPYC).", "Our DFT code, r²SCAN single point with band energies, 15 runs (13 atoms, 256 k-points): from 8 s (bands at 120 k-points) to 26 s (bands at 882 k-points) on 16 vCPUs (AMD EPYC), summing to 4.2 min.", "BoltzTraP2, band interpolation and Boltzmann transport, 5 runs (13 atoms): from 8 s (7 bands, 265 irreducible k-points) to 34 s (7 bands, 1,765 irreducible k-points) on 4 vCPUs (AMD EPYC), summing to 73 s.", "BoltzTraP2, band interpolation and Boltzmann transport (13 atoms, 7 bands, 5,019 irreducible k-points): 2.6 min on 32 vCPUs (Intel Xeon).", "Together these used 2.6 vCPU-hours."]}}